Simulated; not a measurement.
{"material": "amorphous Si₅₇Sc₂₉Y₁₄ oxide", "family": "silicate, aluminate and oxynitride glasses", "design": {"Al": 0, "Mg": 0, "Sr": 0, "La": 0, "Y": 14, "Sc": 29, "Ta": 0, "Ti": 0, "nitrogen": 0}, "nominal_atomic_percent": {"Si": 20.47, "Sc": 10.41, "Y": 5.03, "O": 64.09}, "method": "A learned potential (a NEP fitted to r²SCAN) cooled 16 melts of about 401 atoms from 3856 K at 7 K/ps in LAMMPS. Anions were kept from pairing in the melts, and any percentage of N in the name is of the anions. The densities and neighbours are the potential's, at 300 K, over the 16 that stayed amorphous. The mean coordination counts the anions around a cation, which lie within 2.75 Å of Sc, 2.1 Å of Si and 3 Å of Y. The neighbours are counted in the same way. The rest are means over small cells, which the potential quenched faster. r²SCAN in the DFT code relaxed the atoms without spin, in a cell whose volume the potential had set, and HSE06 was run on the result. A gap lies between a cell's highest filled and lowest empty levels at Γ, so tail and defect states count. The formation energy is from the elements' crystals and O₂ and N₂ molecules, with no correction. The quench is many orders of magnitude faster than any real melt's, and the glass has no hydrogen or pores, so a deposited film may be denser or lighter. This composition may crystallise or unmix when it is really melted.", "check_against_measurements": {"summary": "This method's density was compared with 56 measurements on bulk silicate, aluminate and oxynitride glasses, of which 23 were new after the potential's last refit. It was 4% low on average and 11% low at worst, in the only glass with Ta, and a change between two glasses was off by 3.7% (root mean square). Only one glass had Ti, and every one with nitrogen also had Mg, Sr, Sc, Y or La. The number density is the same quantity over the known mean mass, so it has the same errors. No deposited film was compared, and nor was any gap, formation energy or coordination number.", "properties": {"density": {"bar": "met", "least_change_taken_as_resolved": "8%"}, "number density": {"bar": "met", "least_change_taken_as_resolved": "8%"}}}, "density_g_per_cm3": {"mean": 3.095, "standard_error": 0.015}, "atoms_per_nm3": {"mean": 74.076, "standard_error": 0.348}, "mean_coordination": {"mean": 4.853, "standard_error": 0.013}, "formation_energy_ev_per_atom": {"mean": -3.236, "standard_error": 0.005}, "r2scan_gap_ev": {"mean": 4.486, "standard_error": 0.063}, "hse06_gap_ev": {"mean": 5.767, "standard_error": 0.048}, "each_glass_density_g_per_cm3": [3.109, 3.147, 3.096, 3.141, 3.168, 2.995, 3.102, 3.169, 3.115, 3.049, 3.083, 3.094, 3.177, 3.046, 3.055, 2.972], "neighbours": {"Sc": {"O": {"number": 5.668, "distance_angstrom": 2.154}}, "Si": {"O": {"number": 4.005, "distance_angstrom": 1.633}}, "Y": {"O": {"number": 6.61, "distance_angstrom": 2.372}}}, "small_cells": {"asked": 6, "relaxed": 6, "with_hse06": 6, "whose_relaxation_ended_early": 0, "with_crystalline_order": 0}, "run_times": ["a learned potential's quench at 7 K/ps in LAMMPS, 4 melts to a run, 4 runs (401 atoms): 3,347 to 4,188 s each on 4 vCPUs (AMD EPYC).", "a learned potential's quench of 6 small cells in LAMMPS (78 atoms): 193 s on 4 vCPUs (AMD EPYC).", "r²SCAN relaxation, 6 runs (78 atoms): 24 to 116 s each on 16 vCPUs (Intel Xeon).", "r²SCAN single point, 6 runs (78 atoms): 5 to 14 s each on 16 vCPUs (AMD EPYC, Intel Xeon).", "HSE06 single point, 6 runs (78 atoms): 18 to 36 s each on 16 vCPUs (Intel Xeon)."]}